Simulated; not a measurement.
{"formula": "K2LaNpO6", "space_group": "Fm-3m", "property": "Bader charges", "method": {"name": "r²SCAN, with Bader's analysis of the density", "program": "our DFT code", "known_error": "In our tests on over 100 crystals, our DFT code's and VASP's mean charges of an element differed by 0.01 e in the median, and by about 0.3 e at most, in perchlorates, where our DFT code's match a calculation with all the electrons."}, "notes": ["A Bader charge is not an oxidation state: in a salt it's usually smaller, and in an alloy it also counts how the atoms share the space.", "Our own script averages the atoms' charges, and gives any maximum of the density on a bond between two like atoms of a non-metal or metalloid to those atoms.", "The values leave out spin–orbit coupling.", "The remaining notes are on the crystal's structure and ground state.", "Where empty 5f levels set the gap, that in r²SCAN can be far narrower than a hybrid functional's, and we haven't tested it against measurement.", "With spin–orbit coupling a gap in r²SCAN is usually too narrow, so it needn't be nearer the real one than the gap without."], "structure": {"cell": {"a": 8.786}, "sites": [["K", "8c", 0.25, 0.25, 0.25], ["La", "4a", 0, 0, 0], ["Np", "4b", 0.5, 0.5, 0.5], ["O", "24e", 0.2708, 0, 0]], "relaxed_in": "r²SCAN", "starting_structure": "a calculated one from the Alexandria database"}, "values": {"mean_charges_e": {"K": 0.87, "La": 2.17, "Np": 2.93, "O": -1.14}, "mean_basin_volumes_Å3": {"K": 19.7, "La": 18.6, "Np": 13.1, "O": 16.4}}, "ground_state": {"method": "r²SCAN", "program": "our DFT code", "energy_above_hull_meV_per_atom": 26, "magnetic_order": "none"}, "run_times": {"this_property": ["Our DFT code, r²SCAN single point with Bader charges (10 atoms, 6×6×6 k-mesh): 14 s on 4 vCPUs (Intel Xeon)."]}}